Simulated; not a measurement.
{"formula": "ZnO2", "space_group": "Pa-3", "property": "refractive index and optical absorption", "method": {"name": "r²SCAN by independent particles, moved to HSE06's gap, without excitons, local fields, phonons or spin–orbit coupling", "program": "dft", "known_error": "In our tests on 54 crystals with direct gaps over 1.2 eV, it missed the refractive index measured below the gap by 3% on average, while Abbe numbers were about a quarter too high, and absorption near the edge was often only half the measured."}, "notes": ["Coordinates of k are in the reciprocal axes of the conventional cell.", "The remaining notes are on the crystal's structure and ground state.", "The gap in r²SCAN is typically 20 to 30% too narrow, by our tests."], "caution": "The crystal's structure or ground state is in some doubt; see the notes after the results.", "structure": {"cell": {"a": 4.873}, "sites": [["Zn", "4a", 0, 0, 0], ["O", "8c", 0.4122, 0.4122, 0.4122]], "relaxed_in": "r²SCAN", "starting_structure": "a calculated one from the Materials Project"}, "values": {"refractive_index_at_long_wavelengths": 1.86, "electronic_permittivity": 3.48, "refractive_index_at_589_nm": 1.89, "abbe_number": 44, "onset_of_direct_absorption_at_1_per_μm_eV": 4.69, "onset_above_band_gap_eV": 0.22, "onset_of_direct_absorption_at_10_per_μm_eV": 4.87, "direct_absorption_at_589_nm_per_μm": 0, "efficiency_of_an_ideal_solar_cell_0.5_μm_thick_by_direct_absorption_percent": 0.0}, "ground_state": {"method": "r²SCAN", "program": "dft", "energy_above_hull_meV_per_atom": 213, "magnetic_order": "none"}, "notes_on_the_results": {"notes": ["Every transition is moved up by 1.58 eV, which makes the least direct gap 4.61 eV, as in HSE06. The band gap in HSE06 is 4.47 eV, and without phonons nothing is absorbed between the two.", "The transition across r²SCAN's least direct gap, at a point near k = (0.28, 0, 0), is forbidden or nearly so: its Kane energy 2|p|²/m is under 0.01 eV. No transition at that point up to 3.0 eV higher has a mean Kane energy of 1 eV.", "Up to 12 eV, the mean ε₂, smoothed, has peaks of 1.2 at 5.1 eV, 1.1 at 7.2 eV, 3.0 at 8.4 eV and 4.9 at 10.6 eV.", "The onsets share the error of HSE06's gap. In our tests on crystals other than halides to which it gave 4 to 6 eV, HSE06 missed 14 measured band gaps by 0.4 eV on average, nearly always too narrow, and 28 edges of absorption by as much, either way.", "The remaining notes are on the crystal's structure and ground state.", "Learned potentials relaxed some other structures of this formula and put them higher, and DFT didn't calculate them, so one may still be lower."]}, "run_times": {"this_property": ["HSE06 single point with band energies, 2 runs (12 atoms, 5×5×5 k-mesh): 24 s (bands at 1 k-point) and 30 s (bands at 2 k-points) on 16 vCPUs (AMD EPYC).", "r²SCAN single point with independent-particle optics, 2 runs (12 atoms, 128 k-points): 5 s (1 k-point for the optics, 18 empty bands) and 90 s (30 empty bands) on 4 vCPUs (AMD EPYC).", "Together these used 21 vCPU-minutes."]}}